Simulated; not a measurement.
{"formula": "KReF6", "space_group": "R-3m", "property": "magnetic ground state among collinear orders", "method": {"name": "r²SCAN", "program": "dft", "known_error": "On insulators without a U in our tests, it told rightly whether a magnet has a net moment or is an antiferromagnet in 124 of 135, missed measured ordered moments by 0.4 μB on average, and gave an order to 9 of 22 that really have none. Its competing phases and elements may have used any of our builds. Put on one zero, their energies agreed within 0.13 meV per atom in nine of ten, but about one magnetic run in fifty ended in another state."}, "notes": ["The moments are spins alone, and a site's is that within a sphere whose radius is about 0.4 of its atom's shortest bond. That holds only a third to three quarters of a 4d or 5d ion's spin.", "The values with spin–orbit coupling rest on a further run, with no atom moved and the spins started along c. All the others leave it out.", "The magnetic orders were compared without spin–orbit coupling, which is strong on Re, and can change which is lowest."], "caution": "Some of these results are doubtful; see the notes after them.", "structure": {"cell": {"a": 7.534, "c": 7.429}, "sites": [["K", "3a", 0, 0, 0], ["Re", "3b", 0, 0, 0.5], ["F", "18h", 0.1161, 0.8839, 0.6523]], "relaxed_in": "r²SCAN", "starting_structure": "a calculated one from the Alexandria database"}, "values": {"magnetic_order": "ferromagnetic", "kind_of_order_is_decided_in_this_method": false, "net_moment_μB_per_formula_unit": 2.0, "magnetisation_T": 0.19, "site_moments_μB": {"Re": 0.91, "F": 0.06}, "with_spin_orbit": {"sizes_of_spin_moments_μB": {"Re": 0.88}, "net_spin_moment_μB_per_formula_unit": 1.94}, "without_it_on_the_same_k_points": {"sizes_of_spin_moments_μB": {"Re": 0.91}, "net_spin_moment_μB_per_formula_unit": 2.0}, "list_of_orders_from_another_structure_or_filling": [{"order": "spins opposed in 2/3 of the Re–Re pairs at 5.00 Å", "energy_meV_per_magnetic_atom": -72}, {"order": "spins opposed in 1/3 of the Re–Re pairs at 5.00 Å", "energy_meV_per_magnetic_atom": -64}, {"order": "parallel spins", "energy_meV_per_magnetic_atom": 0}, {"order": "spins opposed in half of the Re–Re pairs at 5.00 Å", "energy_meV_per_magnetic_atom": 16.2}, {"order": "spins opposed in all of the Re–Re pairs at 5.00 Å", "energy_meV_per_magnetic_atom": 37}]}, "ground_state": {"method": "r²SCAN", "program": "dft", "energy_above_hull_meV_per_atom": 0}, "notes_on_the_results": {"notes": ["By their coarse meshes of k-points, the list's energies can be several meV off.", "The magnetic order is undecided, since the lowest states are too close to rank with confidence. One of them has opposed spins and no net moment, and the values are for another.", "No state is clearly lower than this one, of those found from eight collinear starts. The list's distances and energies, per Re, are from rougher runs with fewer k-points, on the structure to which parallel spins first relaxed. With the two compared states relaxed and with the full k-points, the best other state lies 0.3 meV per Re lower. That is so slight that parallel spins are shown by convention. The list leaves out the state without moments, which lies at +919. In the list, the states at 0, +16.2 and +37 are metals.", "Parallel spins gain 93 meV per Re on leaving the crystal's symmetry, under which the electrons share a degenerate level's orbitals equally. That comes from filling some of those orbitals rather than others, together with the distortion, and mostly from the filling if the atoms hardly move.", "A distortion to a lower symmetry strains the crystal by up to 2.2% and shifts atoms by up to 0.03 Å, which is averaged out in the structure that is given.", "The list is from before parallel spins gained 93 meV per Re, so its differences hold much of that gain, and aren't couplings of the spins.", "Without a U, the gap in r²SCAN of a compound with moments on an open d shell can be several times too narrow."]}}